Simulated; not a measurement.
{"formula": "Sr2Pt4In3Ga", "space_group": "P-4m2", "property": "relaxed structure and formation energy", "method": {"name": "r²SCAN", "program": "our DFT code", "known_error": "On alloys and other crystals with few anions or none in our tests, it missed measured formation enthalpies by 0.05 eV per atom and volumes by 1.5% on average. Its competing phases and elements may have used any of our builds. Put on one zero, their energies agreed within 0.13 meV per atom in nine of ten, but about one magnetic run in fifty ended in another state."}, "notes": ["A learned potential took the relaxation's first steps, and DFT finished it. No distortion of lower symmetry was looked for, except any that an order of spins or orbitals brings, so the crystal may be unstable against one.", "The values with spin–orbit coupling rest on a further run, with no atom moved. All the others leave it out. In our tests on six compounds, our DFT code and VASP differed by 0.01 eV per atom on average in the coupling's effect on the formation energy.", "The hull is built from a list of measured and predicted phases of these elements, in the same method. Most of those were relaxed by a learned potential and then loosely by DFT, which in a few left the potential's cell as it was.", "In our tests the cohesive energies of 22 transition metals missed by 0.4 eV per atom on average, and a compound carries its elements' errors in proportion.", "The states at the Fermi level are averaged over about 0.1 eV.", "A label such as Pt1 counts that element's sites, in the structure's order.", "The formation energy is relative to fcc Sr (ferromagnetic in r²SCAN, unlike the real metal; the moments lower that metal by about 8 meV per Sr atom), fcc Pt, tetragonal In and α-Ga.", "Our list of phases has no other structure of this formula, so none was compared."], "structure": {"cell": {"a": 4.709, "c": 10.235}, "sites": [["Sr", "2g", 0, 0.5, 0.2412], ["Pt", "1a", 0, 0, 0], ["Pt", "1b", 0.5, 0.5, 0], ["Pt", "2g", 0, 0.5, 0.6159], ["In", "1c", 0.5, 0.5, 0.5], ["In", "2g", 0, 0.5, 0.8742], ["Ga", "1d", 0, 0, 0.5]], "relaxed_in": "r²SCAN", "before_relaxation": {"source": "a calculated one from the Alexandria database", "space_group": "P-4m2", "cell": {"a": 4.715, "c": 10.473}, "sites": [["Sr", "2g", 0, 0.5, 0.2407], ["Pt", "1a", 0, 0, 0], ["Pt", "1b", 0.5, 0.5, 0], ["Pt", "2g", 0, 0.5, 0.6187], ["In", "1c", 0.5, 0.5, 0.5], ["In", "2g", 0, 0.5, 0.8731], ["Ga", "1d", 0, 0, 0.5]]}}, "values": {"formation_energy_eV_per_atom": -0.795, "energy_above_hull_meV_per_atom": 60, "cohesive_energy_eV_per_atom": 4.43, "band_gap_eV": 0.0, "states_at_fermi_level_per_eV_per_atom": 0.44, "unenhanced_sommerfeld_coefficient_mJ_per_K2_per_mol_of_atoms": 1.04, "density_g_per_cm3": 10.02, "volume_Å3_per_atom": 22.7, "magnetic_order": "none", "formation_energy_with_spin_orbit_eV_per_atom": -0.762, "band_gap_with_spin_orbit_eV": 0.0, "states_at_fermi_level_with_spin_orbit_per_eV_per_atom": 0.45, "dimensions_of_bonding": 3, "is_polar": false, "nearest_neighbours_Å": {"Pt–Ga": 2.64, "Pt–In": 2.64, "Sr–Pt": 3.41}, "neighbours": {"Sr": "9 Pt (4 at 3.41, 4 at 3.64 and 1 at 3.84 Å), 7 In (4 at 3.53, 2 at 3.54 and 1 at 3.76 Å) and 2 Ga at 3.54 Å", "Pt1 and Pt2": "4 In at 2.68 Å, 4 Pt at 3.33 Å and 4 Sr at 3.41 Å", "Pt3": "3 In at 2.64 Å, 2 Ga at 2.64 Å and 5 Sr (4 at 3.64 and 1 at 3.84 Å)", "In1": "4 Pt at 2.64 Å, 4 Ga at 3.33 Å and 4 Sr at 3.54 Å", "In2": "5 Pt (1 at 2.64 and 4 at 2.68 Å) and 5 Sr (4 at 3.53 and 1 at 3.76 Å)", "Ga": "4 Pt at 2.64 Å, 4 In at 3.33 Å and 4 Sr at 3.54 Å"}, "lowest_mixture_of_other_formulas": [{"formula": "Sr2Pt3In4", "space_group": "P-62m", "share_of_atoms": 0.45, "formation_energy_eV_per_atom": -0.817, "structure_is_from": "the Materials Project"}, {"formula": "SrPt3Ga2", "space_group": "P6/mmm", "share_of_atoms": 0.3, "formation_energy_eV_per_atom": -0.947, "structure_is_by_analogy": true}, {"formula": "SrPt2In2", "space_group": "P2_1/m", "share_of_atoms": 0.25, "formation_energy_eV_per_atom": -0.813, "structure_is_from": "Alexandria"}], "energy_above_that_mixture_meV_per_atom": 60}, "notes_on_the_results": {"notes": ["No lower state came from starting with parallel spins."]}, "run_times": {"relaxation_and_ground_state": ["The learned potential PET-MAD, first guess at the structure, which DFT may not use (10 atoms): 18 s on 4 vCPUs (AMD EPYC).", "Our DFT code, r²SCAN single point, 5 runs (10 atoms): from 12 s (144 k-points, light settings) to 30 s (144 k-points, spin-polarised, light settings) on 4 vCPUs (AMD EPYC), summing to 1.7 min.", "Our DFT code, r²SCAN relaxation (10 atoms, 192 k-points, 5 steps): 16 s on 16 vCPUs (AMD EPYC).", "Our DFT code, r²SCAN single point with band energies (10 atoms, 196 k-points, bands at 121 k-points): 16 s on 16 vCPUs (AMD EPYC).", "Our DFT code, r²SCAN single point with density of states (10 atoms, 72 k-points, 576-point k-mesh for the density of states): 22 s on 4 vCPUs (AMD EPYC).", "Our DFT code, r²SCAN+SOC single point with density of states (10 atoms, 72 k-points, 576-point k-mesh for the density of states): 19 s on 16 vCPUs (AMD EPYC).", "Together these used 23 vCPU-minutes."]}}